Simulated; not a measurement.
{"formula": "K2HgZnF6", "space_group": "Fm-3m", "property": "orbital make-up of the electronic states", "method": {"name": "r²SCAN, with Löwdin's projections of the states", "program": "our DFT code", "known_error": "In our tests on 61 crystals, our DFT code and VASP agreed within 0.05 eV on a centre and 1 point on a share nine times in ten, but another choice of orbitals often changes a share by 10 to 60% of itself, and typically moves a centre by 0.1 eV, or by 0.3 for an early metal's d and 0.7 for a metal's p."}, "notes": ["Our DFT code projects the states on free atoms' orbitals, made orthogonal by Löwdin's method, and our own script averages over energy, so counts and shares are approximate.", "A shell's centre is the mean energy of the middle 80% of its filled states, over all its element's atoms, and its marks are the means around their 10% and 90% points. Its count includes its share of the bonds, so a formally empty shell has one too.", "What a shell has below the lowest energy that is counted, as in the 2s bands of N, O and F, is left out, so its count can be short.", "In our tests against measurement (in arXiv:1505.05245 and arXiv:2007.11150), r²SCAN put the d states of Zn and Cd 1.6 to 3.2 eV too high.", "Energies are from the valence-band top, and states are counted down to −12 eV, or −17 for K 3p, Hg 5d and Zn 3d. A shell may have gaps between its marks, so its centre is a mean and needn't be a level. Weight in a distant band can pull a mark far out, and the centre too.", "The shares of the highest filled and the lowest empty state are means over any states that are degenerate with them. Those within 0.3 eV can differ, since a flatter band nearby can outweigh that state.", "These states are calculated without spin–orbit coupling, which would split Hg 5d.", "The remaining notes are on the crystal's structure and ground state.", "The gap of a halide in r²SCAN is typically 25 to 35% too narrow, by our tests."], "caution": "Some of these results are doubtful; see the notes after them.", "structure": {"cell": {"a": 8.548}, "sites": [["K", "8c", 0.25, 0.25, 0.25], ["Hg", "4a", 0, 0, 0], ["Zn", "4b", 0.5, 0.5, 0.5], ["F", "24e", 0.2654, 0, 0]], "relaxed_in": "r²SCAN", "starting_structure": "a calculated one from the Alexandria database"}, "values": {"filled_shells": {"K 3p": {"electrons_per_atom": 6.0, "centre_eV": -11.7, "lower_mark_eV": -11.8, "upper_mark_eV": -11.7}, "Hg 5d": {"electrons_per_atom": 9.9, "centre_eV": -4.4, "lower_mark_eV": -6.0, "upper_mark_eV": -1.6}, "Zn 3d": {"electrons_per_atom": 9.9, "centre_eV": -3.48, "lower_mark_eV": -5.1, "upper_mark_eV": -1.6}, "F 2p": {"electrons_per_atom": 5.8, "centre_eV": -2.98, "lower_mark_eV": -5.4, "upper_mark_eV": -1.7}}, "shares_within_0.3_eV_of_the_valence_band_top_percent": {"F 2p": 59, "Zn 3d": 21, "Hg 5d": 19, "the rest": 1}, "shares_within_0.3_eV_of_the_conduction_band_bottom_percent": {"F 2p": 7, "the rest": 93}, "shares_of_the_highest_filled_state_percent": {"F 2p": 60, "Zn 3d": 21, "Hg 5d": 19}, "shares_of_the_lowest_empty_state_percent": {"F 2p": 4, "the rest": 96}}, "ground_state": {"method": "r²SCAN", "program": "our DFT code", "energy_above_hull_meV_per_atom": 25, "magnetic_order": "none"}, "notes_on_the_results": {"notes": ["The highest energy at which K 3p holds most of the states is −11.64 eV, and the next band begins 5.15 eV above that.", "The rest of the states lies in shells that aren't named, such as most elements' outer s, or in no orbital, as between the atoms. At the conduction-band bottom it is so large that the named shells are a poor description. Most metals' empty p shells aren't projected on, so their neighbours' counts and shares take in part of that weight."]}, "run_times": {"this_property": ["Our DFT code, r²SCAN single point with density of states (10 atoms, 5×5×5 k-mesh, 11×11×11 k-mesh for the density of states): 4 s on 16 vCPUs (AMD EPYC)."]}}